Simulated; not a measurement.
{"formula": "Sc8As4Se3", "space_group": "C2/m", "property": "relaxed structure and formation energy", "method": {"name": "r²SCAN", "program": "dft", "known_error": "On compounds other than oxides and halides in our tests, it missed measured formation enthalpies by 0.06 eV per atom and volumes by 1.6% on average. Its competing phases and elements may have used any of our builds. Put on one zero, their energies agreed within 0.13 meV per atom in nine of ten, but about one magnetic run in fifty ended in another state."}, "notes": ["A learned potential took the relaxation's first steps, and DFT finished it. No distortion of lower symmetry was looked for, except any that an order of spins or orbitals brings, so the crystal may be unstable against one.", "The hull is built from a list of measured and predicted phases of these elements, in the same method. Most of those were relaxed by a learned potential and then loosely by DFT, which in a few left the potential's cell as it was.", "In our tests the cohesive energies of 22 transition metals missed by 0.4 eV per atom on average, and a compound carries its elements' errors in proportion.", "The states at the Fermi level are averaged over about 0.1 eV.", "A label such as Sc1 counts that element's sites, in the structure's order.", "The formation energy is relative to hcp Sc (ferromagnetic in r²SCAN, unlike the real metal; the moments lower that metal by about 40 meV per Sc atom), black As (not its usual form) and trigonal Se.", "Our list of phases has no other structure of this formula, so none was compared."], "values": {"formation_energy_eV_per_atom": -1.584, "energy_above_hull_meV_per_atom": 52, "cohesive_energy_eV_per_atom": 5.0, "band_gap_eV": 0.0, "states_at_fermi_level_per_eV_per_atom": 0.48, "unenhanced_sommerfeld_coefficient_mJ_per_K2_per_mol_of_atoms": 1.13, "density_g_per_cm3": 4.65, "volume_Å3_per_atom": 21.32, "magnetic_order": "none", "dimensions_of_bonding": 3, "is_polar": false, "nearest_neighbours_Å": {"Sc–As": 2.65, "Sc–Se": 2.71}, "neighbours": {"Sc1": "3 As (1 at 2.67 and 2 at 2.71 Å) and 2 Se at 2.72 Å [ScAs₃Se₂ square pyramid]", "Sc2": "3 As (1 at 2.66 and 2 at 2.72 Å) and 3 Se (2 at 2.71 and 1 at 2.77 Å) [ScAs₃Se₃ octahedron]", "Sc3": "2 As at 2.65 and 2.67 Å and 3 Se (2 at 2.71 and 1 at 2.75 Å) [ScAs₂Se₃ square pyramid]", "Sc4": "4 As (1 at 2.69, 1 at 2.70 and 2 at 2.71 Å) and 1 Se at 2.75 Å [ScAs₄Se square pyramid]", "As1 and As2": "6 Sc at 2.65 to 2.70 Å", "As3": "6 Sc (4 at 2.71 and 2 at 2.72 Å)", "Se1": "6 Sc (4 at 2.75 and 2 at 2.77 Å)", "Se2": "6 Sc (4 at 2.71 and 2 at 2.72 Å)"}, "shortest_distances_of_other_pairs_Å": {"Sc–Sc": 3.73}, "lowest_mixture_of_other_formulas": [{"formula": "Sc2AsSe", "space_group": "P6_3/mmc", "share_of_atoms": 0.8, "formation_energy_eV_per_atom": -1.767, "structure_is_from": "Alexandria"}, {"formula": "Sc7As3", "space_group": "I4/mcm", "share_of_atoms": 0.111, "formation_energy_eV_per_atom": -0.996, "structure_is_from": "the Materials Project"}, {"formula": "Sc5As3", "space_group": "Pnma", "share_of_atoms": 0.089, "formation_energy_eV_per_atom": -1.244, "structure_is_from": "the Materials Project"}], "energy_above_that_mixture_meV_per_atom": 52}, "structure": {"cell": {"a": 10.84, "b": 10.855, "c": 7.668, "beta": 134.85}, "sites": [["Sc", "4g", 0, 0.2464, 0], ["Sc", "4h", 0, 0.2551, 0.5], ["Sc", "4i", 0.2474, 0, 0.4881], ["Sc", "4i", 0.2515, 0, 0.0056], ["As", "2a", 0, 0, 0], ["As", "2d", 0, 0.5, 0.5], ["As", "4e", 0.25, 0.25, 0], ["Se", "2c", 0, 0, 0.5], ["Se", "4f", 0.25, 0.25, 0.5]], "relaxed_in": "r²SCAN", "before_relaxation": {"source": "a calculated one from the Alexandria database", "space_group": "C2/m", "cell": {"a": 10.874, "b": 10.887, "c": 7.687, "beta": 134.89}, "sites": [["Sc", "4g", 0, 0.2466, 0], ["Sc", "4h", 0, 0.2548, 0.5], ["Sc", "4i", 0.2483, 0, 0.4901], ["Sc", "4i", 0.2511, 0, 0.0051], ["As", "2a", 0, 0, 0], ["As", "2d", 0, 0.5, 0.5], ["As", "4e", 0.25, 0.25, 0], ["Se", "2c", 0, 0, 0.5], ["Se", "4f", 0.25, 0.25, 0.5]]}}, "notes_on_the_results": {"notes": ["Through its 2 to 4 As and 1 to 3 Se, each Sc shares edges with 8 to 12 Sc, and corners with 6 to 9 Sc (Sc–As/Se–Sc 91 to 180°).", "No lower state came from starting with parallel or opposed spins. The first, coarse run had moments, which died in the relaxation."]}, "run_times": {"relaxation_and_ground_state": ["The learned potential PET-MAD, first guess at the structure, which DFT may not use (15 atoms): 11 s on 4 vCPUs (AMD EPYC).", "r²SCAN single point (15 atoms, 3×3×3 k-mesh, spin-polarised): 20 s on 4 vCPUs (AMD EPYC).", "r²SCAN single point, 12 runs: from 7 s (15 atoms, 5×5×5 k-mesh, light settings) to 53 s (15 atoms, 5×5×5 k-mesh, spin-polarised, light settings) on 16 vCPUs (AMD EPYC), summing to 4.2 min.", "r²SCAN relaxation, 2 runs (15 atoms, 5×5×5 k-mesh, spin-polarised, 4 steps): 32 to 39 s each on 16 vCPUs (AMD EPYC).", "r²SCAN single point with band energies (15 atoms, 5×5×5 k-mesh, bands at 239 k-points): 23 s on 16 vCPUs (AMD EPYC).", "Together these used 95 vCPU-minutes."]}}